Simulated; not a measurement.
{"material": "A free film of polar orthorhombic (Pmn2₁) HfO2 with (011) faces, 5 layers of cations thick, at its crystal's own lattice, with 2 × (O replaced by NH) on each face of the cell", "series": ["A free film of polar orthorhombic (Pmn2₁) HfO2 with (011) faces, 5 layers of cations thick, at its crystal's own lattice, with both faces ended alike. What changes is the ending.", "A free film of HfO2 with faces that come from the fluorite cube's {111}, 5 layers of cations thick, at its crystal's own lattice, with 2 × (O replaced by NH) on each face of the cell. What changes is the phase and its face."], "method": "Plane-wave PAW DFT in VASP 6.6.1, with static nuclei and a 600 eV cutoff, on a neutral periodic film of Hf20O36N4H4 with 14 Å of vacuum and a dipole correction. It was cut from the crystal's r²SCAN+rVV10 structure (indexed on a cell of 3.406, 5.131 and 3.787 Å at 90.0°, 90.0° and 90.0°), with a face of 6.811 × 7.230 Å at 61.9°. Energies are on a 1×2 k-mesh that is shifted off Γ. Levels are on a 2×2 one with Γ, which can miss a band's edge, and so are HSE06's energies, as differences from r²SCAN+rVV10's. One-shot HSE06 is HSE06's energy and levels on r²SCAN+rVV10's orbitals, without self-consistency. There is no vibrational energy, substrate or electrode. The learned potential PET-MAD, with an electrostatic term of ours, relaxed 1184 arrangements of a face on 1 cut of the crystal, with the inside held, and then 69 whole films. With its steps, r²SCAN+rVV10 relaxed 4 structures, and this is the lowest that keeps the phase. The others ended -0.88, -1.34 and -4.11 eV from it. One that only DFT keeps may have little or no barrier against leaving its phase. No larger cell was searched, and no other phase unless the film fell into it. Every atom was free, with no symmetry. The other functionals' values are single points on that structure and on its crystal's. By our own marks, a film keeps its phase if at most a twentieth of its middle layers' bonds break, as few are new, and as vectors they lie within 0.35 Å of the crystal's on average. A bond that moves by over 1.2 Å counts as broken.", "known_errors": ["We have no measured energy for this sort of ending.", "The crystals' ionisation energies in HSE06, one-shot or self-consistent, against 9 from photoemission on oxides and GaN: 7% off on average (our mark is 10%), and 3 are too large in size; the changes between them are 71% off (mark 50%), and 24 of 27 go the right way. This missed our marks.", "A search with twice the effort, from another seed, found a lower form, by over 0.02 J/m², in 3 of 34 films with an ending or moved ions that keep their phase. The largest gain was 0.09 J/m², or 8% of their mean surface energy.", "The records give the forms so found, but a film with no such start may have missed as much.", "With hydrogen on the faces, the levels depend on which of several nearly tied arrangements is lowest. In 33 of our first 94 watered films with several forms, those within 0.1 eV of each other differed by over 0.5 eV in the vacuum's step, and by up to 1.9 eV, or 30% of an ionisation energy.", "In PBEsol, Quantum ESPRESSO's energies for each area differ from VASP's by 1.1% on average, in 82 of our bare films.", "On average over the 348 of our bare HfO2 films that had both, one-shot HSE06 differs from self-consistent HSE06 by 0.3% in the energy for each area, +0.05 eV (+0.6%) in the ionisation energy and +0.13 eV (+2.5%) in the gap.", "Another code, our DFT code, with its own PAW files, puts the polar, antipolar and tetragonal crystals' r²SCAN+rVV10 energies over the monoclinic's within 2.1 meV per cation of VASP's, and within 3.5%."], "doubts": ["Some of these results are doubtful; see the notes after them."], "thickness_at_the_crystal's_density_nm": 1.52, "r²SCAN+rVV10_phase": "Of the 50 bonds that its middle has as cut, it has broken 2, and it has made 2 new. As vectors they lie 0.34 Å from the crystal's. The coordination there is 6.3. So it keeps its phase. It is only metastable, as another film that was found lies 4.11 eV a cell (205 meV per cation) lower in r²SCAN+rVV10, at the same lattice. Of the 50 bonds that that one's middle has as cut, it has broken 8, and it has made 3 new. As vectors they lie 0.72 Å from the crystal's. The coordination there is 6.7. So it has left its phase, as it was cut. Of the compound's crystals that we calculated, each turned and strained to fit, the nearest to its middle is monoclinic (P2₁/c), with the atoms a root-mean-square 0.06 Å off, and the next is non-polar orthorhombic (Pbcn), at 0.39 Å.", "energies": {"about": "The film's energy over that of its crystal and the gases, for the area of its two faces, so it's their mean. The cell takes up 4 NH3 and gives off 4 H2O, as free molecules at 0 K.", "excess_energy_J_per_m2": {"r²SCAN+rVV10": 2.66, "r²SCAN": 2.437, "PBEsol": 2.27, "LDA": 2.485, "one-shot HSE06": 2.224, "spread_as_percent_of_the_main_value": 16}, "the_compound's_usual_phase": "monoclinic (P2₁/c)", "the_film's_energy_over_that_phase's_crystal_and_the_gases_meV_per_cation": {"r²SCAN+rVV10": 831.2, "r²SCAN": 785.9, "PBEsol": 730.5, "LDA": 774.6, "one-shot HSE06": 739.1}, "its_own_crystal's_part_of_that_meV_per_cation": {"r²SCAN+rVV10": 109.9, "r²SCAN": 125.0, "PBEsol": 115.1, "LDA": 101.0, "one-shot HSE06": 136.2}, "coverage": "4.60 × (O replaced by NH) per nm²", "energy_of_the_change_from_the_bare_film_eV": {"for": "each (O replaced by NH)", "r²SCAN+rVV10": 1.963, "r²SCAN": 2.066, "PBEsol": 1.899, "LDA": 1.828, "one-shot HSE06": 2.023, "methods_agree_on_the_sign": "yes"}}, "r²SCAN+rVV10_stress": {"about": "The film's stress beyond its crystal's, as the mean of its two faces. It's positive where a face would shrink, and x is along the cell's first axis.", "excess_stress_N_per_m": {"xx": -5.22, "yy": 3.21, "xy": 2.08}}, "r²SCAN+rVV10_polarisation": {"the_crystal's_bound_charge_by_formal_charges": "1.33 e on each face of the cell (49 μC/cm²), positive on the top", "cations'_mean_shift_against_the_anions_along_x_y_and_the_normal_A": {"in_the_crystal": [0.0, -0.186, 0.253], "in_the_film's_middle": [-0.09, -0.063, 0.047]}, "about_that_shift": "The film's is the crystal's, plus the mean change in each middle cation's offset from the centre of the 8 anions that are its nearest in the unstrained crystal. ", "that_shift_in_the_middle_along_the_crystal's_as_percent_of_it": 24}, "levels_eV": {"the_top's_vacuum_over_the_bottom's": {"r²SCAN+rVV10": -2.17, "r²SCAN": -2.17, "PBEsol": -1.96, "LDA": -1.95}, "about_the_edges": "Against the vacuum beside each face. The film's own edges are its last filled and first empty levels, wherever in the film they lie. The crystal's edges are those of the bulk, placed by the mean potential at the middle layers' cations, so they leave out surface states and confinement.", "the_film's_own_edges": {"r²SCAN+rVV10": {"top": {"ionisation_energy": 3.57, "electron_affinity": 1.58}, "bottom": {"ionisation_energy": 5.74, "electron_affinity": 3.75}, "gap": 1.99}, "one-shot HSE06": {"top": {"ionisation_energy": 4.09, "electron_affinity": 1.23}, "bottom": {"ionisation_energy": 6.26, "electron_affinity": 3.4}, "gap": 2.86}}, "the_crystal's_edges": {"r²SCAN+rVV10": {"top": {"ionisation_energy": 5.69, "electron_affinity": 1.33}, "bottom": {"ionisation_energy": 7.86, "electron_affinity": 3.5}, "gap": 4.37}, "one-shot HSE06": {"top": {"ionisation_energy": 6.45, "electron_affinity": 0.84}, "bottom": {"ionisation_energy": 8.62, "electron_affinity": 3.01}, "gap": 5.61}}}, "r²SCAN+rVV10_structure": {"about": "Coordinations are Hoppe's effective ones, with their weighted bond lengths. An anion's charge is Bader's, with its hydrogens'. A face's anions are those down to 1.2 Å under its outer layer of cations.", "space_group_within_0.05_A": "P1", "its_cut_leaves_two_like_faces": false, "the_crystal": {"coordination": 6.7, "bond_A": 2.128, "bader_charge_e": 2.66, "anions": ["4 O on 3 cations at 2.09 Å, -1.32 e", "4 O on 4 cations at 2.19 Å, -1.35 e"]}, "layers_of_cations_from_the_top": {"coordination": [5.6, 6.4, 6.3, 6.5, 5.6], "bond_A": [2.126, 2.119, 2.109, 2.107, 2.11], "bader_charge_e": [2.58, 2.66, 2.66, 2.66, 2.56]}, "spacings_between_them_A": [3.0, 3.046, 3.034, 2.991], "their_changes_from_the_crystal's_percent": [-1.5, 0.0, -0.4, -1.8], "each_face's_anions_and_any_foreign_ones_inside": {"top": ["1 N on 3 cations at 2.10 Å, -1.71 e", "1 NH2 on 2 cations at 2.35 Å, -0.67 e", "3 O on 3 cations at 2.17 Å, -1.34 e", "3 O on 4 cations at 2.20 Å, -1.34 e"], "bottom": ["1 N on 3 cations at 2.11 Å, -1.68 e", "1 NH2 on 2 cations at 2.26 Å, -0.61 e", "1 O on 2 cations at 1.96 Å, -1.24 e", "3 O on 3 cations at 2.13 Å, -1.32 e", "2 O on 4 cations at 2.16 Å, -1.33 e"]}, "cell_A": [[6.811, 0.0, 0.0], [3.406, 6.378, 0.0], [0.0, 0.0, 30.4]], "fractional_positions": {"H": "0.7620 0.6942 0.7699; 0.0240 0.5886 0.7615; 0.9691 0.0136 0.2371; 0.2315 0.8628 0.2301", "N": "0.8770 0.6325 0.7453; 0.4624 0.0578 0.7167; 0.5126 0.0207 0.2759; 0.1162 0.9433 0.2535", "O": "0.4585 0.5596 0.7275; 0.9868 0.0449 0.7221; 0.1315 0.6914 0.6730; 0.0737 0.3241 0.6718; 0.6609 0.2491 0.6705; 0.6520 0.6787 0.6675; 0.2665 0.9374 0.6334; 0.7791 0.9225 0.6283; 0.3310 0.3598 0.6204; 0.8092 0.3803 0.6039; 0.4251 0.6065 0.5758; 0.9574 0.6164 0.5741; 0.4802 0.0217 0.5709; 0.9999 0.0124 0.5676; 0.1372 0.2790 0.5314; 0.6245 0.2454 0.5293; 0.6381 0.6961 0.5215; 0.1534 0.7046 0.5052; 0.7691 0.9071 0.4778; 0.8286 0.3492 0.4734; 0.2644 0.9756 0.4718; 0.3684 0.3329 0.4638; 0.4973 0.6218 0.4331; 0.9690 0.5605 0.4304; 0.9493 0.0338 0.4222; 0.4946 0.0221 0.4033; 0.1739 0.6728 0.3775; 0.1065 0.2230 0.3766; 0.5969 0.3118 0.3712; 0.7429 0.6358 0.3601; 0.8564 0.9475 0.3336; 0.3176 0.8713 0.3331; 0.2752 0.3721 0.3233; 0.8543 0.3169 0.2944; 0.4602 0.5522 0.2770; 0.9433 0.6324 0.2695", "Hf": "0.7966 0.4074 0.7041; 0.3156 0.8715 0.6991; 0.7915 0.9151 0.6959; 0.3403 0.3671 0.6900; 0.1296 0.7370 0.6047; 0.1409 0.2223 0.5977; 0.6398 0.7160 0.5963; 0.6518 0.2089 0.5957; 0.4578 0.0674 0.5025; 0.9573 0.5624 0.4983; 0.4816 0.5351 0.4968; 0.9605 0.0412 0.4960; 0.7986 0.3891 0.4041; 0.2779 0.8939 0.4004; 0.2954 0.3615 0.3957; 0.8223 0.8483 0.3943; 0.1461 0.6976 0.3035; 0.6114 0.2296 0.3030; 0.1894 0.1445 0.3000; 0.6531 0.6939 0.2945"}}, "notes_on_the_results": {"doubts": ["By formal charges, the crystal's polarisation and any moved ions leave over 11 μC/cm² on each face. So its energy and stress include those of the field and the changed polarisation throughout it, and aren't its faces' own.", "Any faces with which it leaves its phase are passed over, so its faces needn't be those that it has at other thicknesses.", "It may be partway to the tetragonal (P4₂/nmc) phase, whose crystal, turned and evenly strained, fits its middle better than its own does: the atoms are a root-mean-square 0.22 Å off, against 0.28.", "No barrier towards the lower film was calculated, so this one may only rest on a shoulder on the way there.", "The bare film leaves this phase, so the energy of the change from it includes that, and is only rough. "]}, "run_times": ["a crystal's r²SCAN+rVV10 relaxation in VASP, with steps from PET-MAD, 6 runs (12 atoms): 264 to 519 s each on 8 vCPUs (AMD EPYC).", "a search of the faces with the learned potential PET-MAD, 5 runs (60 to 64 atoms): 434 to 1,633 s each on 16 vCPUs (AMD EPYC, Intel Xeon).", "a film's r²SCAN+rVV10 relaxation in VASP, with steps from PET-MAD, 12 runs (60 to 64 atoms): 771 to 5,672 s each on 16 vCPUs (AMD EPYC, Intel Xeon).", "relaxations with the learned potential PET-MAD, 2 runs (60 to 64 atoms): 72 to 83 s each on 8 vCPUs (AMD EPYC, Intel Xeon).", "a film's single points in VASP, in r²SCAN+rVV10, r²SCAN, PBEsol and the LDA, with Bader's charges by critic2, 2 runs (60 to 64 atoms): 1,109 to 1,184 s each on 16 vCPUs (AMD EPYC, Intel Xeon).", "a film's one-shot HSE06 single point in VASP, after one in r²SCAN+rVV10, 2 runs (60 to 64 atoms): 1,177 to 1,482 s each on 16 vCPUs (Intel Xeon).", "a crystal's single points in VASP, in r²SCAN+rVV10, r²SCAN, PBEsol and the LDA, with Bader's charges by critic2, 2 runs (12 atoms): 158 to 302 s each on 8 vCPUs (AMD EPYC, Intel Xeon).", "a crystal's one-shot HSE06 single point in VASP, after one in r²SCAN+rVV10, 3 runs (12 atoms): 135 to 183 s each on 8 vCPUs (AMD EPYC).", "a crystal's r²SCAN+rVV10 relaxation in VASP, with steps from PET-MAD, 3 runs (12 to 24 atoms): 415 to 482 s each on 16 vCPUs (AMD EPYC).", "a crystal's single points in VASP, in r²SCAN+rVV10, r²SCAN, PBEsol and the LDA, with Bader's charges by critic2 (12 atoms): 176 s on 16 vCPUs (AMD EPYC).", "a molecule's r²SCAN+rVV10 relaxation in VASP, and its single points in the other functionals, 2 runs (3 to 4 atoms): 344 to 457 s each on 16 vCPUs (AMD EPYC, Intel Xeon)."]}